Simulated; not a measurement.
{"formula": "Ca3SnTe4", "space_group": "P4/mmm", "property": "relaxed structure and formation energy", "method": {"name": "r²SCAN+rVV10", "program": "our DFT code", "known_error": "On compounds with a large volume per atom in our tests, it missed measured formation enthalpies by 0.06 eV per atom and volumes by 1.7% on average. Its competing phases and elements may have used any of our builds. Put on one zero, their energies agreed within 0.13 meV per atom in nine of ten, but about one magnetic run in fifty ended in another state."}, "notes": ["A learned potential took the relaxation's first steps, and DFT finished it. No distortion of lower symmetry was looked for, except any that an order of spins or orbitals brings, so the crystal may be unstable against one.", "The values with spin–orbit coupling rest on a further run, with no atom moved. All the others leave it out. In our tests on six compounds, our DFT code and VASP differed by 0.01 eV per atom on average in the coupling's effect on the formation energy.", "The hull is built from a list of measured and predicted phases of these elements, in the same method. Most of those were relaxed by a learned potential and then loosely by DFT, which in a few left the potential's cell as it was.", "A label such as Ca1 counts that element's sites, in the structure's order.", "The formation energy is relative to fcc Ca, grey Sn and trigonal Te.", "Without spin–orbit coupling, a narrow gap in r²SCAN+rVV10 of a compound of Sb, Te, Hg or Tl can be too wide as well as too narrow.", "With spin–orbit coupling a gap in r²SCAN+rVV10 is usually too narrow, so it needn't be nearer the real one than the gap without."], "structure": {"cell": {"a": 4.486, "c": 12.738}, "sites": [["Ca", "1a", 0, 0, 0], ["Ca", "2h", 0.5, 0.5, 0.2498], ["Sn", "1b", 0, 0, 0.5], ["Te", "1c", 0.5, 0.5, 0], ["Te", "1d", 0.5, 0.5, 0.5], ["Te", "2g", 0, 0, 0.2499]], "relaxed_in": "r²SCAN+rVV10", "before_relaxation": {"source": "a calculated one, made by putting other elements into a structure from the Materials Project or the Crystallography Open Database and relaxing it with the learned potential PET-OMat", "space_group": "P4/mmm", "cell": {"a": 4.529, "c": 12.832}, "sites": [["Ca", "1a", 0, 0, 0], ["Ca", "2h", 0.5, 0.5, 0.2503], ["Sn", "1b", 0, 0, 0.5], ["Te", "1c", 0.5, 0.5, 0], ["Te", "1d", 0.5, 0.5, 0.5], ["Te", "2g", 0, 0, 0.2502]]}}, "values": {"formation_energy_eV_per_atom": -1.504, "energy_above_hull_meV_per_atom": 12, "cohesive_energy_eV_per_atom": 4.02, "band_gap_eV": 0.8, "gap_is_direct": true, "least_direct_gap_eV": 0.8, "density_g_per_cm3": 4.85, "volume_Å3_per_atom": 32.04, "magnetic_order": "none", "formation_energy_with_spin_orbit_eV_per_atom": -1.493, "band_gap_with_spin_orbit_eV": 0.66, "least_direct_gap_with_spin_orbit_eV": 0.66, "dimensions_of_bonding": 3, "is_polar": false, "nearest_neighbours_Å": {"Ca–Te": 3.17, "Sn–Te": 3.17}, "neighbours": {"Ca1": "6 Te (4 at 3.17 and 2 at 3.18 Å) [CaTe₆ octahedron]", "Ca2": "6 Te (4 at 3.17, 1 at 3.18 and 1 at 3.19 Å) [CaTe₆ octahedron]", "Sn": "6 Te (4 at 3.17 and 2 at 3.19 Å) [SnTe₆ octahedron]", "Te1": "6 Ca (4 at 3.17 and 2 at 3.18 Å)", "Te2": "4 Sn at 3.17 Å and 2 Ca at 3.19 Å", "Te3": "5 Ca (4 at 3.17 and 1 at 3.18 Å) and 1 Sn at 3.19 Å"}, "lowest_mixture_of_other_formulas": [{"formula": "CaTe", "space_group": "Fm-3m", "share_of_atoms": 0.75, "formation_energy_eV_per_atom": -1.927, "structure_is_from": "the Materials Project"}, {"formula": "SnTe", "space_group": "Fm-3m", "share_of_atoms": 0.25, "formation_energy_eV_per_atom": -0.283, "structure_is_from": "the Materials Project"}], "energy_above_that_mixture_meV_per_atom": 12}, "notes_on_the_results": {"notes": ["Through its 6 Te, Ca1 shares edges with 12 Ca, and corners with 4 Ca (Ca–Te–Ca 180°) and 2 Sn. Through its 6 Te, Ca2 shares edges with 8 Ca and 4 Sn, and corners with 6 Ca (Ca–Te–Ca 180°). Through its 6 Te, Sn shares edges with 8 Ca and 4 Sn, and corners with 2 Ca and 4 Sn (Sn–Te–Sn 180°).", "Another structure of this formula, one from Alexandria in space group Cmmm, lies 17 meV per atom above the crystal.", "No moments survive from a start with parallel spins.", "The band gap is direct, at X."]}, "run_times": {"relaxation_and_ground_state": ["The learned potential PET-MAD, first guess at the structure, which DFT may not use (8 atoms): 15 s on 4 vCPUs (AMD EPYC).", "Our DFT code, r²SCAN+rVV10 single point, 3 runs (8 atoms): from 12 s (32 k-points, spin-polarised) to 12 s (50 k-points) on 4 vCPUs (AMD EPYC), summing to 36 s.", "Our DFT code, r²SCAN+rVV10 relaxation (8 atoms, 100 k-points, 4 steps): 19 s on 4 vCPUs (AMD EPYC).", "Our DFT code, r²SCAN+rVV10 single point with band energies (8 atoms, 100 k-points, bands at 69 k-points): 6 s on 16 vCPUs (AMD EPYC).", "Our DFT code, r²SCAN+rVV10 single point with band energies (8 atoms, 100 k-points, bands at 4 k-points): 11 s on 4 vCPUs (AMD EPYC).", "Our DFT code, r²SCAN+rVV10+SOC single point with band energies, 2 runs (8 atoms, 50 k-points): 9 s (bands at 8 k-points) and 11 s (with a search for the band edges over many further k-points) on 16 vCPUs (AMD EPYC).", "Together these used 12 vCPU-minutes."]}}